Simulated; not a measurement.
{"film": "Ru", "face": "Ru(10-11)", "precursor": "Ru(acac)2(CO)2", "co_reactants": ["HCOOH"], "abbreviations": {"Hacac": "acetylacetone (enol), C5H8O2", "acac": "acetylacetonate, C5H7O2"}, "about": "A calculated cycle of thermal atomic layer deposition (ALD), in growth on one face of the film itself, so it says nothing of nucleation on another material. Its values are calculated, and use a measurement only where they say so. The precursor and the process may never have been tried, and volatility wasn't calculated. * marks an adsorbed species, (g) a gas and (s) a solid. Formulas show which atoms are joined, and no multiple bonds.", "caveat": "In rev-vdW-DF2's tests of this slab with Cl, CO and an adatom, a finer k-mesh than the energies' moved an energy of adsorption by up to 0.02 eV (1.0%), a wider cell (where the site was the same) by 0.008 eV (0.4%), and more held layers by 0.09 eV (4.8%), where the percentages are of those energies' mean size.", "series": ["Thermal ALD on Ru(10-11) with HCOOH, in which the metal's precursor changes", "Thermal ALD on Ru(10-11) from Ru(acac)2(CO)2, in which the co-reactant changes", "Thermal ALD from Ru(acac)2(CO)2 and HCOOH, in which the film or its face changes"], "conditions": "Ru(acac)2(CO)2 at 10 Pa for 2 s, then HCOOH at 100 Pa for 10 s, each followed by 5 s in vacuum.", "method": {"slab": "The slab was cut from the crystal at rev-vdW-DF2's lattice (a = 2.711, c = 4.276 Å), and is 6.5 Å thick, with its lowest 50% of atoms held. In rev-vdW-DF2 its surface energy is 10% above that of the lowest face that was tried, (0001).", "dft": "Plane-wave PAW DFT in our DFT code. Each adsorbed fragment and each step was calculated alone on a slab about 11 to 14 Å wide. Learned potentials proposed poses and paths, and rev-vdW-DF2 gave the structures and the adsorbates' harmonic vibrations. r²SCAN+rVV10, optB88-vdW and RPBE are single points on those. optB88-vdW is close kin to rev-vdW-DF2, so their agreement shows little. RPBE has no dispersion, and can leave a molecule unbound on those structures, which acts as a false barrier to its landing, so its kinetics means little for bulky precursors.", "network": "The steps were listed by rule: the loss of each ligand, the scissions of small fragments, chosen transfers of H and of ligands, and the ways to volatile products. A step outside that list may be faster. A metal complex or silane that any of our cycles doses is taken only in the pose in which it lands, even where a step makes it on the face. Some have a form that is lower by 0.2 to about 2 eV, so such a step can be far too slow. A larger ligand breaks down only by the one or two routes that a rough search with the learned potential PET-MAD found easiest, and takes H in one order. That choice matters: for one Ru precursor, adding other cycles' carbon fragments cut the growth 7 to 600 times, and the precursor's own deposition thousands of times.", "rates": "Harmonic transition-state theory, on the adsorbates' own modes less a saddle's lowest, with those under 50 cm⁻¹ raised to that, and ideal gases with their full entropy. There's no tunnelling, and equivalent paths count once. Diffusion and a molecule's landing in its adsorbed state are assumed to have no barrier. An atom joins or leaves a solid, with no barrier, as a bare adatom. On a flat face a lone one usually lies well above the solid, so the last ligand may leave more easily at a real step or island. A metal atom can also do so with one of the face's O, as at a kink, and in a further run with one halogen. Either can give etching, which may or may not be real. Where DFT's layers of a compound film's own elements, or of Al or Zn, gather into islands, atoms also pass straight between those and the solids, which can speed etching as well as growth, though a step's values are a lone adatom's. Other atoms first have to leave theirs.", "simulation": "Our own mean-field rate equations, with 15 sites a nm² and nothing fitted to measurements, ran from the clean face for up to 100 cycles. Residues can go on building up for thousands, so even a growth that isn't marked as still changing may later fall, or stop. By-products never return, one with a metal, Si or B but no C or H leaves no faster than its vapour pressure in that functional allows (where it isn't also a reactant, and the calculated solids and 100 Pa of O2 can make it up; RPBE's is often many powers of ten above the others', and can give false etching), and the face keeps its structure. In a cycle, residues stay on top and block the face, and a solid that their chemical potentials favour is only noted. The precursor was also run by itself, on the steps that all its cycles on this face share, and once more with its metal's carbides, nitrides, oxides and phosphides free to grow and one atomic layer of the film within reach. Any carbon of its own can also become graphite, with no barrier, in a third such run, and in no other. In those three its own O, and its N except on a nitride, are crowded as its other fragments are. No other solid has a surface of its own, so the model can miss the growth of an oxide that ends a real window. The cycles ended sooner only where they repeated exactly, or were very slow to integrate. Any others are marked as still changing if their deposit varied by over 5% plus 0.005 atoms a nm² in the last 30, unless they swing. A swing's mean can depend on the time steps. Bare foreign adatoms that are under 1e-20 a site name no solid, unless the face also holds islands of them, or bare carbon chains.", "crowding": "A fragment's binding weakens as in DFT's layers of it, or of one with the same two or more atoms other than H, and steeply beyond the densest, which a small cell can make too sharp for a large ligand. Any other, and NH3, is raised by the layer's spreading pressure times its van der Waals footprint, and if it's volatile by at most its binding. Any attraction in DFT's layers is left out, unless single atoms gather into islands. A gas with a calculated vapour pressure counts as volatile above 1e-4 Pa, a sharp switch that can itself start or stop the growth. Only this cycle's own layers lend their curves, so another cycle on this face may crowd the same fragment differently. A molecule that may lie on top of the layer takes almost no room, so one that evaporates slowly can pile up past a layer. A metal complex's saddle is raised as its reactants are, and any other by the mean of its two sides. There are no hydrogen bonds between unlike species, so NH3 and H2O are hindered too much. In 5678 of our rev-vdW-DF2 calculations of a fragment or a saddle in a layer of another, made after this rule was chosen, the mean rise was 0.52 eV, and 0.80 eV by this rule, whose mean error was 0.50 eV (77% of the rises' mean size). 40% of those layers were of O, CO, Cl or F, and 75% on pure metals. A full layer can jam, since a step's products need their whole size in it, which can give a false lack of growth. Growth can be very sensitive to those sizes: making one residue 7% smaller cut one cycle's a hundredfold, and giving fragments that differ only in H their own sizes, in place of one, moved some onsets by over 200 K, in several functionals alike. The model also assumes that H crowds only H, that bare metal atoms crowd only each other, that a co-reactant's own O, N, halogen, Si, B, Al or Zn species crowd only each other (but for O beside a halide or oxide precursor), and that all the rest crowd each other. In DFT's layers those groups do crowd each other. The assumption stands in for a real layer's defects and for reactions on top of it, so the groups' amounts can add up to more than a real face holds. One further run has a single group. Where a layer was calculated in two cells, and its lone fragment binds more strongly in the wider one than in the narrower, that gain is left out, as is any smaller repulsion."}, "checks_against_measurements": ["This model missed our pass mark against published processes (70% of each outcome right, and temperatures within 50 K, better than guessing their median and 75% in order). So did an earlier version, whose cases guided its changes. It ran at its own doses, on flat faces, and is fitted to no case, but wasn't built blind to any. Growth counted, self-limited or not, at any temperature that the paper tried, unless one foreign solid stayed favoured. The figures are rev-vdW-DF2's. Its new cases are too few for a pass. Of 6 processes that grew the metal, it grew it in 3, but all of those are just old cases with one more dose. In 6 that grew an oxide or a nitride, it grew no metal, but nothing else either. For 7 precursors, its temperatures of decomposition were a mean 219 K from the published ones (42% of the absolute temperature; +162 K with its sign), or 120 K (23%; +40 K) if their carbon can become graphite, against 85 K for guessing their median. Many of the published ones are only upper bounds, and one is disputed. On the old cases, which are no test of the changes, it grew the metal in 19 of the 24 that did (RPBE in 4, and rev-vdW-DF2 in 2 if every adsorbate crowds every other), and wrongly in 3 of the 11 that didn't. It was off by 78 K (16%; +58 K) in 18 lowest reported temperatures of growth, against 47 K for guessing, and by 267 K (50%; +255 K) in 8 of decomposition, or 126 K (24%; +37 K) with graphite, against 86 K. Temperatures outside 50 to 650 °C count as those ends, and without graphite 9 of the 15 precursors didn't decompose below 650 °C. Most of the processes that grew the metal burn the ligands of Ru, Rh or Ir, and none confirms the model's growth from a chloride, or of a silicide or an aluminide.", "The model also missed our pass mark on published processes for Co, Cu, Ni, Pt, W and four nitrides, with no silicide or aluminide among them. They were listed beforehand, but the model was then changed after runs on closely related cycles, and a few weren't calculated. In rev-vdW-DF2 it grew the metal in 13 of 15 that did (7 if every adsorbate crowds every other, and 4 in RPBE), though two of those were only a Cu precursor's own decomposition. The count stayed at 13 until more of nitrogen's steps were added, which made it 14, but that came after these results had been seen, so the gain is no test. It grew the metal in just 2 of 12 more that had been set aside as poorer tests. It grew a conducting nitride in 2 of 10 that did, and only from 450 °C. Of 28 that gave an oxide, another nitride or nothing, it wrongly grew the conductor in 11 (4 with that crowding), and nothing in 14. With O₂ or O₃ as the only co-reactant, all 12 processes of Co, Cu, Ni and W really gave oxides, but it gave the metal in 7. It was off by a mean 122 K (23% of the absolute temperature; +89 K with its sign) in 11 lowest reported temperatures of growth, most of all on the nitrides, against 79 K for guessing their median. In 11 temperatures of decomposition, many only bounds and none on Cu or Ni, it was off by 264 K (51%; +264 K), or 135 K (26%; +84 K) with graphite, against 66 K. Those figures count as 650 °C the 2 that didn't grow below that, and the 7 that didn't decompose (1 with graphite).", "Against the tabulated enthalpies of 26 whole reactions of 12 precursors (halides, carbonyls and RuO₄), for each molecule of precursor, the mean absolute error was 1.57 eV (47% of the mean size) in rev-vdW-DF2, 1.59 (47%) in r²SCAN+rVV10, 1.94 (57%) in optB88-vdW and 1.76 (52%) in RPBE. Every one was too far uphill in every method, so the methods' spread doesn't show this error. VASP repeated three of them in all but RPBE, and was a further 0.05 to 0.36 eV uphill (2% to 13% of the error). In rev-vdW-DF2, 93 differences between them of over 0.3 eV (5.1 on average) were 15% off, and 95% had the right sign. So rev-vdW-DF2 missed our pass mark (0.5 eV and 15%). For 3 that burn two precursors' ligands, the mean absolute error was 5.53 eV (8.9% of the mean size) in rev-vdW-DF2, 4.46 (7.1%) in r²SCAN+rVV10, 5.67 (9.1%) in optB88-vdW and 4.88 (7.8%) in RPBE. So rev-vdW-DF2 missed our pass mark (the same).", "Against 15 barriers of small molecules on Ru, Rh, Ir and NiAl, derived from measurements (three are those of functionals that match molecular beams, one of them RPBE), the mean absolute error was 0.41 eV (46% of the mean size) in rev-vdW-DF2, 0.50 (55%) in r²SCAN+rVV10, 0.35 (39%) in optB88-vdW and 0.16 (18%) in RPBE. On average rev-vdW-DF2 put the 7 from the gas 0.56 eV (77%) too low, the 5 splittings on the surface 0.29 eV (31%) too low and the 3 recombinations 0.28 eV (22%) too high. In rev-vdW-DF2, 29 differences between them of over 0.2 eV (0.87 on average) were 58% off, and 86% had the right sign. So rev-vdW-DF2 missed our pass mark (0.2 eV and 25%, with differences under 50% off and 85% right in sign). RPBE met it. Trends between faces are barely tested. No measured case had a halogen, a precursor or a large ligand, or was on Mo or a silicide.", "Against 9 binding energies of H, O and small molecules on Ru, Rh and Ir, derived from measurements, the mean absolute error was 0.33 eV (29% of the mean size) in rev-vdW-DF2, 0.49 (43%) in r²SCAN+rVV10, 0.33 (29%) in optB88-vdW and 0.29 (25%) in RPBE. In rev-vdW-DF2, all of them were too strong. RPBE's error is mostly that of NH₃ and two alkanes, which it binds too weakly or not at all. In rev-vdW-DF2, 7 differences between them of over 0.2 eV (0.61 on average) were 25% off, and 100% had the right sign. So rev-vdW-DF2 missed our pass mark (0.2 eV and 25%, with differences under 50% off and 85% right in sign). Trends between faces are barely tested. No measured case had a halogen, a precursor or a large ligand, or was on Mo or a compound."], "this_network": {"fragments": 70, "steps": {"with a saddle": 101, "with no saddle on their lowest proposed path": 3, "with an estimated top": 4}, "layers": 12}, "how_steps_are_given": "Each functional's list is the reaction energy and the barrier (electronic, in eV), and log10 of the rate constant per second at 200, 300 and 400 °C. All are for the bare face, and count from reactants that lie apart, so crowding changes them. A rate is the constant times each reactant's coverage, and a landing's is for one site at its dose's pressure. The bonds and the prefactor are rev-vdW-DF2's, and the prefactor goes with the electronic barrier at 300 °C. The lists of fastest steps rank only scissions, chosen transfers and desorption, and not additions or most other reverse steps, which may be faster.", "cycle": {"simulation": "rev-vdW-DF2's at 375 °C", "outcome": "self-limited growth", "its last cycle's balance for each Ru atom, to two figures, without traces but with side reactions, which an endless supply of gas can make huge": "Ru(acac)2(CO)2(g) + 3.8e+06 HCOOH(g) → Ru(s) + 3.8e+06 CO2(g) + 5800 CO(g) + 3.8e+06 H2(g) + 5800 H2O(g)", "route": "One closed route along that cycle's net flows, for one unit of Ru. Others run beside it, so its net reaction needn't be the balance.", "net": {"reaction": "Ru(acac)2(CO)2(g) + 6 HCOOH(g) → Ru(s) + 18 CO(g) + 13 H2(g)", "electronic energy, and free energy at 200, 300 and 400 °C with each gas at 1 bar, in eV": {"rev-vdW-DF2": [23.31, 3.57, 0.21, -3.15], "r²SCAN+rVV10": [25.55, 5.8, 2.45, -0.91], "optB88-vdW": [22.15, 2.41, -0.95, -4.31], "RPBE": [19.65, -0.09, -3.44, -6.81]}, "agreement": "The functionals disagree on the sign at 300 °C, where they differ by up to 5.89 eV, or 334% of its mean size.", "by_other_methods": {"about": "Enthalpy at 298 K, partly from measurement. The gases and the solid's free atoms are in each method, in Gaussians, with rev-vdW-DF2's vibrations. The atoms condense by their elements' measured enthalpies of sublimation (CRC Handbook, 2000), and a compound forms from its elements in rev-vdW-DF2. It has no spin–orbit coupling, whose lowering of a heavy atom would put deposition further downhill. No rate or simulation uses it. Against the tabulated enthalpies of 12 reductions of gaseous halides and oxides by H₂, the mean absolute error was 0.46 eV (20% of the mean size) in ωB97M-V, 0.55 (23%) in ωB97M(2) and 0.35 (15%) in CCSD(T). So ωB97M-V missed our pass mark (0.5 eV and 15%). On the 26 reactions by which the slabs' methods were checked, the mean absolute error was 0.72 eV (21% of the mean size) in ωB97M-V, 0.85 (25%) in ωB97M(2) and 0.32 (9.4%) in CCSD(T). On the 3 that burn ligands, the mean absolute error was 1.68 eV (2.7% of the mean size) in ωB97M-V, 1.68 (2.7%) in ωB97M(2) and 0.32 (2.1%) in CCSD(T) (on the 1 that gave a value). No scored case had Rh or Ir.", "enthalpy_at_25_°C_eV": {"CCSD(T)": 13.79, "ωB97M-V": 14.81, "ωB97M(2)": 14.88}}}, "doses": [{"dose": "Ru(acac)2(CO)2", "sum": "Ru(acac)2(CO)2(g) → Ru(s) + 2 CHCC* + 6 CO(g) + 6 H2(g)", "steps": [{"step": "Ru(acac)2(CO)2(g) → Ru(acac)2(CO)2*", "rev-vdW-DF2": [-4.57, 0.0, 3.6, 3.6, 3.6], "r²SCAN+rVV10": [-5.49, 0.0, 3.6, 3.6, 3.6], "optB88-vdW": [-4.29, 0.0, 3.6, 3.6, 3.6], "RPBE": [-0.22, 0.0, -1.7, -2.4, -2.8]}, {"step": "Ru(acac)2(CO)2* → Ru(CH3C(O)CHC(CH2)O)(acac)(CO)2* + H*", "rev-vdW-DF2": [-0.89, 0.1, 12.3, 12.3, 12.4], "r²SCAN+rVV10": [-0.92, 0.11, 12.1, 12.2, 12.3], "optB88-vdW": [-0.88, 0.13, 11.9, 12.0, 12.1], "RPBE": [-1.42, 0.16, 11.6, 11.8, 11.9], "bonds_at_the_saddle": "C–H 1.45 Å", "log10_prefactor": 13.2}, {"step": "Ru(CH3C(O)CHC(CH2)O)(acac)(CO)2* → Ru(acac)(CO)2* + CH3C(O)CHC(CH2)O*", "rev-vdW-DF2": [-0.96, 0.51, 6.6, 7.5, 8.1], "r²SCAN+rVV10": [-0.94, 0.49, 6.8, 7.6, 8.2], "optB88-vdW": [-0.89, 0.54, 6.2, 7.1, 7.8], "RPBE": [-0.71, 1.13, 0.0, 2.0, 3.4], "bonds_at_the_saddle": "Ru–O 2.64 Å", "log10_prefactor": 11.9}, {"step": "Ru(acac)(CO)2* → Ru(acac)(CO)* + CO*", "note": "Its top isn't a converged saddle, but is held where a learned potential's was.", "rev-vdW-DF2": [-0.48, 0.05, 12.3, 12.4, 12.5], "r²SCAN+rVV10": [-0.54, 0.05, 12.3, 12.4, 12.4], "optB88-vdW": [-0.27, 0.06, 12.1, 12.3, 12.3], "RPBE": [-0.16, 0.03, 12.5, 12.6, 12.6], "log10_prefactor": 12.8}, {"step": "Ru(acac)(CO)* → Ru(acac)* + CO*", "rev-vdW-DF2": [0.08, 0.5, 7.9, 8.8, 9.5], "r²SCAN+rVV10": [0.18, 0.57, 7.1, 8.2, 8.9], "optB88-vdW": [0.0, 0.46, 8.3, 9.1, 9.7], "RPBE": [-0.01, 0.43, 8.6, 9.4, 10.0], "bonds_at_the_saddle": "Ru–O 2.93 Å", "log10_prefactor": 13.2}, {"step": "Ru(acac)* → Ru(CH3C(O)CHC(CH2)O)* + H*", "rev-vdW-DF2": [-0.56, 0.2, 11.9, 12.1, 12.2], "r²SCAN+rVV10": [-0.67, 0.14, 12.6, 12.7, 12.7], "optB88-vdW": [-0.4, 0.34, 10.5, 10.9, 11.2], "RPBE": [-0.41, 0.31, 10.8, 11.1, 11.4], "bonds_at_the_saddle": "C–H 1.49 Å", "log10_prefactor": 13.9}, {"step": "Ru(CH3C(O)CHC(CH2)O)* → Ru* + CH3C(O)CHC(CH2)O*", "rev-vdW-DF2": [-0.29, 0.74, 5.7, 7.0, 7.9], "r²SCAN+rVV10": [-0.27, 0.74, 5.7, 7.0, 7.9], "optB88-vdW": [-0.32, 0.74, 5.8, 7.1, 8.0], "RPBE": [-0.18, 0.8, 5.1, 6.5, 7.5], "bonds_at_the_saddle": "Ru–O 2.81 Å", "log10_prefactor": 13.5}, {"step": "CH3C(O)CHC(CH2)O* → CH2C(O)CHC(CH2)O* + H*", "times": "2", "rev-vdW-DF2": [-0.51, 0.26, 11.1, 11.4, 11.6], "r²SCAN+rVV10": [-0.65, 0.2, 11.8, 12.0, 12.1], "optB88-vdW": [-0.42, 0.36, 10.1, 10.6, 10.9], "RPBE": [-0.29, 0.44, 9.2, 9.8, 10.3], "bonds_at_the_saddle": "C–H 1.43 Å", "log10_prefactor": 13.7}, {"step": "CH2C(O)CHC(CH2)O* → CH2C(O)CHC(CH)O* + H*", "times": "2", "rev-vdW-DF2": [0.13, 0.85, 5.8, 7.1, 8.1], "r²SCAN+rVV10": [0.07, 0.87, 5.7, 7.0, 8.0], "optB88-vdW": [0.28, 0.98, 4.5, 6.0, 7.1], "RPBE": [0.34, 1.03, 3.9, 5.5, 6.7], "bonds_at_the_saddle": "C–H 1.60 Å", "log10_prefactor": 14.6}, {"step": "CH2C(O)CHC(CH)O* → CH2C(O)CHC(C)O* + H*", "times": "2", "rev-vdW-DF2": [-0.41, 0.46, 9.4, 10.2, 10.7], "r²SCAN+rVV10": [-0.53, 0.46, 9.4, 10.1, 10.6], "optB88-vdW": [-0.31, 0.49, 9.1, 9.9, 10.4], "RPBE": [-0.37, 0.21, 12.1, 12.3, 12.5], "bonds_at_the_saddle": "C–H 1.53 Å", "log10_prefactor": 14.2}, {"step": "CH2C(O)CHC(C)O* → CH2C(CH)O* + CCO*", "times": "2", "rev-vdW-DF2": [0.07, 1.1, 3.1, 5.1, 6.5], "r²SCAN+rVV10": [0.18, 1.29, 1.1, 3.4, 5.1], "optB88-vdW": [-0.02, 1.06, 3.5, 5.4, 6.8], "RPBE": [-0.39, 0.83, 6.0, 7.5, 8.6], "bonds_at_the_saddle": "C–C 2.11 Å", "log10_prefactor": 14.8}, {"step": "CH2C(CH)O* → CH2C(C)O* + H*", "times": "2", "rev-vdW-DF2": [-0.49, 0.4, 10.2, 10.8, 11.2], "r²SCAN+rVV10": [-0.64, 0.34, 10.8, 11.3, 11.6], "optB88-vdW": [-0.34, 0.51, 9.0, 9.8, 10.3], "RPBE": [-0.38, 0.38, 10.4, 11.0, 11.4], "bonds_at_the_saddle": "C–H 1.48 Å", "log10_prefactor": 14.3}, {"step": "CH2C(C)O* → CCO* + CH2*", "times": "2", "rev-vdW-DF2": [-0.26, 0.67, 7.8, 9.0, 9.8], "r²SCAN+rVV10": [-0.2, 0.8, 6.5, 7.8, 8.8], "optB88-vdW": [-0.26, 0.69, 7.6, 8.8, 9.6], "RPBE": [-0.56, 0.44, 10.3, 11.0, 11.5], "bonds_at_the_saddle": "C–C 1.96 Å", "log10_prefactor": 14.9}, {"step": "CCO* → CO* + C*", "times": "4", "rev-vdW-DF2": [-0.98, 0.49, 8.1, 8.9, 9.5], "r²SCAN+rVV10": [-1.14, 0.44, 8.6, 9.3, 9.8], "optB88-vdW": [-0.84, 0.61, 6.8, 7.8, 8.6], "RPBE": [-0.78, 0.59, 7.0, 8.0, 8.7], "bonds_at_the_saddle": "C–C 1.67 Å", "log10_prefactor": 13.2}, {"step": "CO* → CO(g)", "times": "6", "rev-vdW-DF2": [2.19, 2.19, -6.9, -2.9, -0.2], "r²SCAN+rVV10": [2.37, 2.37, -8.8, -4.5, -1.5], "optB88-vdW": [2.07, 2.07, -5.6, -1.8, 0.7], "RPBE": [1.63, 1.63, -0.9, 2.0, 4.0], "log10_prefactor": 16.3}, {"step": "CH2* → CH* + H*", "times": "2", "rev-vdW-DF2": [-0.92, 0.11, 12.5, 12.6, 12.7], "r²SCAN+rVV10": [-1.02, 0.1, 12.6, 12.7, 12.8], "optB88-vdW": [-0.86, 0.16, 12.0, 12.2, 12.3], "RPBE": [-0.84, 0.17, 11.9, 12.1, 12.2], "bonds_at_the_saddle": "C–H 1.45 Å", "log10_prefactor": 13.6}, {"step": "CH* + C* → CHC*", "times": "2", "rev-vdW-DF2": [1.05, 1.58, -3.8, -0.8, 1.3], "r²SCAN+rVV10": [1.2, 1.72, -5.2, -2.0, 0.2], "optB88-vdW": [0.97, 1.55, -3.5, -0.6, 1.4], "RPBE": [0.96, 1.52, -3.1, -0.3, 1.7], "bonds_at_the_saddle": "C–C 1.92 Å", "log10_prefactor": 13.1}, {"step": "CHC* + C* → CHCC*", "times": "2", "rev-vdW-DF2": [0.85, 1.76, -5.8, -2.5, -0.2], "r²SCAN+rVV10": [0.99, 1.86, -6.8, -3.3, -0.9], "optB88-vdW": [0.73, 1.76, -5.8, -2.5, -0.2], "RPBE": [0.79, 1.75, -5.6, -2.3, -0.1], "bonds_at_the_saddle": "C–C 1.82 Å", "log10_prefactor": 13.0}, {"step": "2 H* → H2*, with no saddle by assumption", "times": "6", "note": "Many starts of H2* fell apart as they relaxed on the learned potential PET-MAD, so the simulation lets it split and rejoin with no saddle, beside any path that has one. DFT didn't test that.", "reaction_energy_eV": {"rev-vdW-DF2": 0.81, "r²SCAN+rVV10": 0.92, "optB88-vdW": 0.74, "RPBE": 0.74}}, {"step": "H2* → H2(g)", "times": "6", "rev-vdW-DF2": [0.53, 0.53, 9.0, 9.9, 10.5], "r²SCAN+rVV10": [0.68, 0.68, 7.4, 8.6, 9.4], "optB88-vdW": [0.47, 0.47, 9.6, 10.4, 10.9], "RPBE": [0.32, 0.32, 11.3, 11.8, 12.1], "log10_prefactor": 14.6}, {"step": "Ru* → Ru(s)", "reaction_energy_eV": {"rev-vdW-DF2": -0.82, "r²SCAN+rVV10": -0.86, "optB88-vdW": -0.75, "RPBE": -0.7}}]}, {"dose": "HCOOH", "sum": "6 HCOOH(g) + 2 CHCC* → 12 CO(g) + 7 H2(g)", "steps": [{"step": "HCOOH(g) → HCOOH*", "times": "6", "rev-vdW-DF2": [-1.08, 0.0, 5.1, 5.0, 5.0], "r²SCAN+rVV10": [-1.36, 0.0, 5.1, 5.0, 5.0], "optB88-vdW": [-1.06, 0.0, 5.1, 5.0, 5.0], "RPBE": [0.0, 0.0, -0.2, -0.1, 0.1]}, {"step": "HCOOH* → COOH* + H*", "times": "6", "rev-vdW-DF2": [-0.79, 0.09, 13.0, 13.1, 13.1], "r²SCAN+rVV10": [-0.85, 0.06, 13.0, 13.1, 13.1], "optB88-vdW": [-0.7, 0.17, 12.5, 12.7, 12.8], "RPBE": [-0.85, 0.04, 13.0, 13.1, 13.1], "bonds_at_the_saddle": "C–H 1.34 Å", "log10_prefactor": 13.9}, {"step": "CHCC* → CHC* + C*", "times": "2", "rev-vdW-DF2": [-0.85, 0.91, 3.7, 5.3, 6.5], "r²SCAN+rVV10": [-0.99, 0.87, 4.2, 5.7, 6.8], "optB88-vdW": [-0.73, 1.04, 2.4, 4.3, 5.6], "RPBE": [-0.79, 0.96, 3.2, 4.9, 6.1], "bonds_at_the_saddle": "C–C 1.82 Å", "log10_prefactor": 13.4}, {"step": "COOH* → CO* + OH*", "times": "6", "rev-vdW-DF2": [-1.0, 0.55, 8.4, 9.4, 10.2], "r²SCAN+rVV10": [-1.09, 0.59, 8.0, 9.1, 9.9], "optB88-vdW": [-0.99, 0.47, 9.3, 10.1, 10.8], "RPBE": [-0.98, 0.36, 10.5, 11.1, 11.6], "bonds_at_the_saddle": "C–O 1.68 Å", "log10_prefactor": 14.3}, {"step": "CHC* → CH* + C*", "times": "2", "rev-vdW-DF2": [-1.05, 0.52, 7.7, 8.6, 9.2], "r²SCAN+rVV10": [-1.2, 0.52, 7.7, 8.6, 9.2], "optB88-vdW": [-0.97, 0.58, 7.0, 8.1, 8.8], "RPBE": [-0.96, 0.55, 7.3, 8.3, 9.0], "bonds_at_the_saddle": "C–C 1.92 Å", "log10_prefactor": 13.2}, {"step": "OH* → H* + O*", "times": "6", "rev-vdW-DF2": [-0.59, 0.73, 6.9, 7.9, 8.7], "r²SCAN+rVV10": [-0.61, 0.83, 5.9, 7.1, 8.0], "optB88-vdW": [-0.55, 0.77, 6.4, 7.6, 8.4], "RPBE": [-0.6, 0.74, 6.8, 7.8, 8.6], "bonds_at_the_saddle": "O–H 1.35 Å", "log10_prefactor": 14.4}, {"step": "CH* + O* → HCO*", "times": "2", "rev-vdW-DF2": [1.33, 1.9, -7.3, -3.7, -1.2], "r²SCAN+rVV10": [1.44, 2.04, -8.8, -5.0, -2.3], "optB88-vdW": [1.26, 1.81, -6.4, -3.0, -0.6], "RPBE": [1.3, 1.89, -7.3, -3.7, -1.2], "bonds_at_the_saddle": "C–O 1.90 Å", "log10_prefactor": 12.9}, {"step": "HCO* → CO* + H*", "times": "2", "rev-vdW-DF2": [-0.67, 0.53, 9.0, 9.8, 10.4], "r²SCAN+rVV10": [-0.71, 0.48, 9.5, 10.3, 10.8], "optB88-vdW": [-0.6, 0.59, 8.3, 9.2, 9.9], "RPBE": [-0.81, 0.52, 9.1, 9.9, 10.5], "bonds_at_the_saddle": "C–H 1.49 Å", "log10_prefactor": 14.5}, {"step": "C* + O* → CO*", "times": "4", "rev-vdW-DF2": [0.78, 2.29, -10.9, -6.7, -3.7], "r²SCAN+rVV10": [0.95, 2.45, -12.6, -8.1, -4.9], "optB88-vdW": [0.69, 2.28, -10.8, -6.6, -3.6], "RPBE": [0.52, 2.25, -10.5, -6.4, -3.4], "bonds_at_the_saddle": "C–O 1.76 Å", "log10_prefactor": 13.4}, {"step": "CO* → CO(g)", "times": "12", "values": "as above"}, {"step": "2 H* → H2*, with no saddle by assumption", "times": "7", "values": "as above"}, {"step": "H2* → H2(g)", "times": "7", "values": "as above"}]}]}, "competing_reactions": {"fastest_steps_of_each_reactant_and_ligand": {"Ru(acac)2(CO)2*": [{"step": "Ru(acac)2(CO)2* → Ru(CH3C(O)CHC(CH2)O)(acac)(CO)2* + H*", "values": "as above"}, {"step": "Ru(acac)2(CO)2* → Ru(acac)2(CO)* + CO*", "rev-vdW-DF2": [-0.97, 0.15, 11.3, 11.7, 12.0], "r²SCAN+rVV10": [-0.94, 0.17, 11.0, 11.5, 11.8], "optB88-vdW": [-0.93, 0.08, 12.1, 12.3, 12.5], "RPBE": [-1.01, 0.06, 12.2, 12.4, 12.6], "bonds_at_the_saddle": "Ru–C 2.79 Å", "log10_prefactor": 13.0}, {"step": "Ru(acac)2(CO)2* → Ru(acac)(CO)2* + acac*", "rev-vdW-DF2": [-1.28, 0.17, 10.9, 11.3, 11.5], "r²SCAN+rVV10": [-1.23, 0.25, 10.1, 10.6, 10.9], "optB88-vdW": [-1.22, 0.15, 11.2, 11.5, 11.7], "RPBE": [-1.61, 0.06, 12.1, 12.2, 12.3], "bonds_at_the_saddle": "Ru–O 2.54 Å", "log10_prefactor": 12.8}, {"step": "Ru(acac)2(CO)2* → Ru(acac)2(CO)2(g)", "rev-vdW-DF2": [4.57, 4.57, -27.9, -19.1, -13.0], "r²SCAN+rVV10": [5.49, 5.49, -37.8, -27.3, -19.9], "optB88-vdW": [4.29, 4.29, -25.0, -16.7, -11.0], "RPBE": [0.22, 0.22, 13.0, 13.1, 13.1], "log10_prefactor": 21.0}], "HCOOH*": [{"step": "HCOOH* → COOH* + H*", "values": "as above"}, {"step": "HCOOH* → HCOO* + H*", "rev-vdW-DF2": [-1.04, 0.43, 11.5, 12.1, 12.5], "r²SCAN+rVV10": [-1.08, 0.55, 10.2, 11.0, 11.6], "optB88-vdW": [-1.08, 0.4, 11.8, 12.3, 12.7], "RPBE": [-1.32, 0.07, 13.0, 13.1, 13.1], "bonds_at_the_saddle": "O–H 1.33 Å", "log10_prefactor": 15.9}, {"step": "HCOOH* → HCO* + OH*", "rev-vdW-DF2": [-1.13, 0.24, 11.3, 11.7, 12.0], "r²SCAN+rVV10": [-1.23, 0.3, 10.6, 11.2, 11.5], "optB88-vdW": [-1.1, 0.21, 11.6, 12.0, 12.2], "RPBE": [-1.01, 0.12, 12.6, 12.8, 12.9], "bonds_at_the_saddle": "C–O 1.92 Å", "log10_prefactor": 13.8}, {"step": "HCOOH* → HCOOH(g)", "rev-vdW-DF2": [1.08, 1.08, 6.8, 8.7, 10.1], "r²SCAN+rVV10": [1.36, 1.36, 3.8, 6.3, 8.0], "optB88-vdW": [1.06, 1.06, 7.0, 8.9, 10.1], "RPBE": [0.0, 0.0, 13.0, 13.1, 13.1], "log10_prefactor": 18.2}], "acac*": [{"step": "acac* → CH3C(O)CHC(CH2)O* + H*", "rev-vdW-DF2": [-0.56, 0.14, 12.3, 12.4, 12.5], "r²SCAN+rVV10": [-0.64, 0.14, 12.3, 12.4, 12.5], "optB88-vdW": [-0.55, 0.17, 11.9, 12.1, 12.3], "RPBE": [-0.52, 0.17, 12.0, 12.2, 12.3], "bonds_at_the_saddle": "C–H 1.50 Å", "log10_prefactor": 13.7}, {"step": "acac* + HCOOH* → Hacac* + HCOO*", "rev-vdW-DF2": [-0.17, 0.43, 10.7, 11.4, 11.9], "r²SCAN+rVV10": [-0.06, 0.59, 8.9, 9.9, 10.7], "optB88-vdW": [-0.3, 0.3, 12.0, 12.5, 12.9], "RPBE": [-0.6, 0.0, 13.0, 13.1, 13.1], "bonds_at_the_saddle": "O–H 1.22 Å, O–H 1.20 Å", "log10_prefactor": 15.2}], "CO*": [{"step": "CO* → C* + O*", "rev-vdW-DF2": [-0.78, 1.51, -3.3, -0.5, 1.4], "r²SCAN+rVV10": [-0.95, 1.5, -3.2, -0.5, 1.4], "optB88-vdW": [-0.69, 1.59, -4.1, -1.3, 0.8], "RPBE": [-0.52, 1.73, -5.6, -2.5, -0.3], "bonds_at_the_saddle": "C–O 1.76 Å", "log10_prefactor": 12.7}, {"step": "CO* → CO(g)", "values": "as above"}]}, "the_precursor_alone": {"about": "One dose and purge of the precursor on the clean face at 400 °C, in rev-vdW-DF2's simulation.", "gases_given_off_less_taken_up_per_nm2": {"H2(g)": 16, "CO(g)": 15, "Ru(acac)2(CO)2(g)": -2.6, "CO2(g)": 0.17}, "left_on_each_nm2": {"CHCC*": 4.9, "C2*": 0.35, "C*": 0.14}, "one_of_its_routes": "Ru(acac)2(CO)2(g) → Ru(s) + 2 CHCC* + 6 CO(g) + 6 H2(g)", "steps": [{"step": "Ru(acac)2(CO)2(g) → Ru(acac)2(CO)2*", "values": "as above"}, {"step": "Ru(acac)2(CO)2* → Ru(CH3C(O)CHC(CH2)O)(acac)(CO)2* + H*", "values": "as above"}, {"step": "Ru(CH3C(O)CHC(CH2)O)(acac)(CO)2* → Ru(acac)(CO)2* + CH3C(O)CHC(CH2)O*", "values": "as above"}, {"step": "Ru(acac)(CO)2* → Ru(acac)(CO)* + CO*", "values": "as above"}, {"step": "Ru(acac)(CO)* → Ru(acac)* + CO*", "values": "as above"}, {"step": "Ru(acac)* → Ru(CH3C(O)CHC(CH2)O)* + H*", "values": "as above"}, {"step": "Ru(CH3C(O)CHC(CH2)O)* → Ru* + CH3C(O)CHC(CH2)O*", "values": "as above"}, {"step": "CH3C(O)CHC(CH2)O* → CH2C(O)CHC(CH2)O* + H*", "times": "2", "values": "as above"}, {"step": "CH2C(O)CHC(CH2)O* → CH2C(O)CHC(CH)O* + H*", "times": "2", "values": "as above"}, {"step": "CH2C(O)CHC(CH)O* → CH2C(O)CHC(C)O* + H*", "times": "2", "values": "as above"}, {"step": "CH2C(O)CHC(C)O* → CH2C(CH)O* + CCO*", "times": "2", "values": "as above"}, {"step": "CH2C(CH)O* → CH2C(C)O* + H*", "times": "2", "values": "as above"}, {"step": "CH2C(C)O* → CCO* + CH2*", "times": "2", "values": "as above"}, {"step": "CCO* → CO* + C*", "times": "4", "values": "as above"}, {"step": "CO* → CO(g)", "times": "6", "values": "as above"}, {"step": "CH2* → CH* + H*", "times": "2", "values": "as above"}, {"step": "CH* + C* → CHC*", "times": "2", "values": "as above"}, {"step": "CHC* + C* → CHCC*", "times": "2", "values": "as above"}, {"step": "2 H* → H2*, with no saddle by assumption", "times": "6", "values": "as above"}, {"step": "H2* → H2(g)", "times": "6", "values": "as above"}, {"step": "Ru* → Ru(s)", "values": "as above"}]}, "by_thermodynamics": {"about": "Each reactant's most favourable overall reaction by itself or with the film, whatever its rate, among the calculated solids and this network's gases, by rev-vdW-DF2's free energy at 300 °C.", "Ru(acac)2(CO)2": {"reaction": "Ru(acac)2(CO)2(g) → Ru(s) + 11/2 C(s) + 3 CO2(g) + 7/2 CH4(g)", "electronic energy, and free energy at 200, 300 and 400 °C with each gas at 1 bar, in eV": {"rev-vdW-DF2": [-3.04, -6.67, -7.35, -8.02], "r²SCAN+rVV10": [-2.85, -6.47, -7.16, -7.82], "optB88-vdW": [-2.87, -6.49, -7.18, -7.85], "RPBE": [-3.36, -6.99, -7.67, -8.34]}, "agreement": "The functionals agree on the sign at 300 °C, where they differ by up to 0.51 eV, or 7% of its mean size."}, "HCOOH": {"reaction": "HCOOH(g) → 3/4 CO2(g) + 1/4 CH4(g) + 1/2 H2O(g)", "electronic energy, and free energy at 200, 300 and 400 °C with each gas at 1 bar, in eV": {"rev-vdW-DF2": [-0.48, -0.78, -0.84, -0.9], "r²SCAN+rVV10": [-0.51, -0.81, -0.87, -0.93], "optB88-vdW": [-0.5, -0.8, -0.86, -0.92], "RPBE": [-0.62, -0.92, -0.98, -1.04]}, "agreement": "The functionals agree on the sign at 300 °C, where they differ by up to 0.14 eV, or 16% of its mean size."}}, "decomposition_in_the_gas": {"method": "Single points in Gaussian bases in our DFT code, on PBE0-D3(BJ) structures, for the single steps that a search with the learned potential OrbMol-v2 found likeliest. Saddles have transition-state theory's rates, and bonds that break without one a ceiling, from rejoining at every collision. The rates are for 10 Pa of the vapour in 100 Pa of N2, and are forward ones alone, so less is lost where the products rejoin. Surfaces, chains and routes of several steps aren't counted, and can be far faster. Against 5 measured rates of silanes' and aluminium alkyls' eliminations at high pressure, the rates were off by a mean factor of 18.1 in ωB97M-V, 19.8 in PBE0-D3(BJ) and 86.0 in r²SCAN-D4. As free-energy barriers, in ωB97M-V, 8 differences between them of over 0.2 eV (0.68 on average) were 29% off, and 100% had the right sign. So ωB97M-V missed our pass mark (tenfold, with differences under 50% off and 85% right in sign). No transition metal's rate was checked, nor the slowing at low pressure. These rates aren't in the simulation.", "Ru(acac)2(CO)2": {"fastest_at_400_°C": "Ru(acac)2(CO)2 → Ru(acac)2(CO) + CO", "log10 of a ceiling on the calculated channels' forward rate per second at 200, 300 and 400 °C": {"ωB97M-V": [0.8, 3.8, 5.8], "PBE0-D3(BJ)": [-1.2, 2.2, 4.5], "r²SCAN-D4": [-3.8, 0.0, 2.6], "ωB97M(2)": [-1.1, 2.2, 4.6], "CCSD(T)": [-0.4, 2.8, 5.1]}}, "HCOOH": {"fastest_at_400_°C": "HCOOH → H2O + CO", "log10 of the calculated channels' forward rate per second at 200, 300 and 400 °C": {"ωB97M-V": [-18.4, -13.1, -9.4], "PBE0-D3(BJ)": [-18.0, -12.8, -9.1], "r²SCAN-D4": [-16.7, -11.7, -8.2], "ωB97M(2)": [-18.3, -13.0, -9.3], "CCSD(T)": [-18.4, -13.1, -9.3]}}}}, "simulated_growth": {"about": "Simulated every 25 °C. Growth is the metal's atoms a nm² in the last cycle, and counts from 0.15. It's unlimited, as in chemical vapour deposition, if it's over 30 or if a dose of the precursor by itself still deposits over a quarter as much after 200 to 1,900 s of it, on the shared steps, which lack any traps or routes that this cycle's add. That deposit may then still be changing, by tenfold or more. What one reactant deposits otherwise is named at about that share, and etching is a net loss of the metal. Such rates assume an endless supply of gas. Self-limited growth needn't be saturated, since the cycle may clear the residues that stop a reactant by itself. A window is where growth is self-limited, the metal's share of the deposit is within 9 at.% of the film's, the precursor doesn't go on depositing with its residues, and no foreign solid is named. One is named only if it's favoured at the end of every dose (in unlimited growth, of the precursor's), among the elements and the incomplete set of compounds, nearly all binary, that were calculated. The face also has to hold over one atom a nm² of each of its foreign elements, even if only in whole ligands, so a solid may be favoured within a window too. Of several, the one that gains most for each of its atoms is named, though another may be more stable. All four functionals put every checked deposition from a halide, a carbonyl or RuO4 too far uphill, by about half of its enthalpy's mean size, so a lack of growth, or etching, may be false even where they agree.", "doubt": "As the precursor lands, a ligand already lets go of much of its hold on the metal, so its binding includes that, and its first barriers aren't those of the whole molecule. Whether a search finds such a form is partly chance, and can make similar precursors' binding differ by over 2 eV. The precursor's carbon has no sink in the model's main runs, so any that stays shuts the face, and limits the growth by assumption. A lack of deposition by the precursor alone, or a window's upper end, is therefore no sign that it's stable. In the other limit, if its carbon can also become graphite with no barrier, which may be too easy, the precursor alone first goes on depositing at 150 °C in rev-vdW-DF2. Only bare C atoms and chains become graphite, so any other fragments can jam the face, and delay that by over 100 K. Whether rev-vdW-DF2 has a window rests on which adsorbates are assumed to crowd each other.", "rev-vdW-DF2": {"outcomes": {"50 to 250 °C": "no growth of Ru, with solid C favoured", "275 to 300 °C": "self-limited growth, with solid C favoured", "325 to 650 °C": "self-limited growth"}, "°C": [100, 150, 200, 250, 300, 350, 400], "Ru in a cycle": [0, 0, 0, 0.15, 2.2, 2.4, 2.8], "Ru from the precursor alone, with no sink for its carbon": [0, 0, 0.011, 0, 0, 0, 0], "Ru from the precursor alone, if its residues can form solids, and its carbon graphite, with no barrier": [0.0051, 1.1, 3.8, 66, 1000, 5700, 28000], "earlier_cycles_that_did_grow_where_the_last_doesn't,_if_ten_or_more": {"250 °C": 12}, "C left in broken ligands by its first dose": [14, 19, 19, 17, 16, 16, 16], "at_250_°C_where_the_cycles_give_no_growth": {"left_on_each_nm2": {"O*": 7.3, "CHCC*": 4.6, "C*": 0.47, "CCO*": 0.32}, "most_limiting_step": "CH* + O* → HCO*, in the dose and purge of HCOOH. Its barrier on the bare face is 1.90 eV. Made ten times faster both ways, it raises the growth a few cycles later from 0.15 to 0.36, the most of 38 tried that pile up no residue. Over the last 20 of 200 more cycles the mean growth is 0.37 with that haste, and 0.15 without."}}, "r²SCAN+rVV10": {"outcomes": {"50 to 275 °C": "no growth of Ru, with solid C favoured", "300 to 350 °C": "self-limited growth, with solid C favoured", "375 to 650 °C": "self-limited growth"}, "°C": [100, 150, 200, 250, 300, 350, 400], "Ru in a cycle": [0, 0, 0, 0.052, 0.36, 1.9, 2.5], "Ru from the precursor alone, with no sink for its carbon": [0, 0, 0, 0, 0, 0, 0], "Ru from the precursor alone, if its residues can form solids, and its carbon graphite, with no barrier": [0, 0.086, 2.6, 11, 190, 2000, 11000], "C left in broken ligands by its first dose": [13, 19, 19, 18, 15, 16, 16], "at_275_°C_where_the_cycles_give_no_growth": {"left_on_each_nm2": {"O*": 7.3, "CHCC*": 4.8, "H*": 0.42, "C*": 0.39}, "most_limiting_step": "C2* + O* → CCO*, in the dose and purge of Ru(acac)2(CO)2. Its barrier on the bare face is 1.82 eV. Made ten times faster both ways, it raises the growth a few cycles later from 0.12 to 0.22, the most of 35 tried that pile up no residue. Over the last 20 of 200 more cycles the mean growth is 0.22 with that haste, and 0.12 without."}}, "optB88-vdW": {"outcomes": {"50 to 250 °C": "no growth of Ru, with solid C favoured", "275 to 300 °C": "self-limited growth, with solid C favoured", "325 to 650 °C": "self-limited growth"}, "°C": [100, 150, 200, 250, 300, 350, 400], "Ru in a cycle": [0, 0, 0, 0.075, 1.5, 2.5, 3.0], "Ru from the precursor alone, with no sink for its carbon": [0, 0, 0.011, 0, 0, 0, 0], "Ru from the precursor alone, if its residues can form solids, and its carbon graphite, with no barrier": [0.0068, 1.5, 2.7, 20, 570, 2400, 12000], "C left in broken ligands by its first dose": [13, 18, 19, 16, 16, 16, 16], "at_250_°C_where_the_cycles_give_no_growth": {"left_on_each_nm2": {"O*": 7.7, "CHCC*": 5.0, "C*": 0.23}, "most_limiting_step": "CHC* → C2* + H*, in the dose and purge of Ru(acac)2(CO)2. Its barrier on the bare face is 1.51 eV. Made ten times faster both ways, it raises the growth a few cycles later from 0.075 to 0.23, the most of 40 tried that pile up no residue. Over the last 20 of 200 more cycles the mean growth is 0.26 with that haste, and 0.075 without."}}, "RPBE": {"outcomes": {"50 °C": "no growth of Ru, with solid C favoured", "75 to 650 °C": "no growth of Ru"}, "°C": [100, 150, 200, 250, 300, 350, 400], "Ru in a cycle": [0, 0, 0, 0, 0.017, 0.022, 0.016], "Ru from the precursor alone, with no sink for its carbon": [0, 0, 0, 0, 0, 0, 0], "Ru from the precursor alone, if its residues can form solids, and its carbon graphite, with no barrier": [0, 0, 0, 0, 0, 0, 0], "C left in broken ligands by its first dose": [0.86, 0.71, 0.56, 0.35, 0.21, 0.14, 0.094], "at_400_°C_where_the_cycles_give_no_growth": {"left_on_each_nm2": {"O*": 7.9}, "most_limiting_step": "Ru(acac)2(CO)2* → Ru(acac)2(CO)* + CO*, in the dose and purge of Ru(acac)2(CO)2. Its barrier on the bare face is 0.06 eV. Made ten times faster both ways, it raises the growth a few cycles later from 0.016 to 0.035, the most of 37 tried that pile up no residue. Over the last 20 of 200 more cycles the mean growth is 0.035 with that haste, and 0.016 without."}}, "rev-vdW-DF2, if every adsorbate crowds every other": {"50 to 250 °C": "no growth of Ru, with solid C favoured", "275 °C": "no growth of Ru", "300 °C": "self-limited growth, with solid C favoured", "325 °C": "no growth of Ru, with solid C favoured", "350 °C": "self-limited growth, with solid C favoured", "375 to 650 °C": "no growth of Ru"}}, "one_simulated_cycle": {"about": "Cycle 3 of rev-vdW-DF2's simulation at 375 °C, on each nm². Only the largest amounts are given.", "doses": [{"dose": "Ru(acac)2(CO)2", "gases_given_off_less_taken_up": {"CO(g)": 19, "H2(g)": 16, "Ru(acac)2(CO)2(g)": -2.7, "CO2(g)": 0.0078}, "left_after_its_purge": {"CHCC*": 4.5, "C*": 0.69, "C2*": 0.16}}, {"dose": "HCOOH", "gases_given_off_less_taken_up": {"HCOOH(g)": -10000000, "H2(g)": 10000000, "CO2(g)": 10000000, "CO(g)": 16000, "H2O(g)": 16000}, "left_after_its_purge": {"O*": 3.0, "C*": 1.4}}]}, "simulated_window_up_to_400_°C": {"rev-vdW-DF2": "325 to 400 °C", "r²SCAN+rVV10": "375 to 400 °C", "optB88-vdW": "325 to 400 °C", "RPBE": "none", "agreement": "The functionals disagree on whether there is one.", "rev-vdW-DF2, if every adsorbate crowds every other": "none", "what the precursor's own deposition leaves of each window if its carbon can also become graphite with no barrier": {"rev-vdW-DF2": "none", "r²SCAN+rVV10": "none", "optB88-vdW": "none"}, "caveat": "Within rev-vdW-DF2's window, a long dose of the precursor by itself favours solid C. It might go on decomposing on that solid, which the model can't show, so a real window may end far lower.", "solids_within_a_cycle": "At 375 °C rev-vdW-DF2 favours solid C after Ru(acac)2(CO)2, by 0.64 eV an atom. The model keeps such atoms on top, for another dose to remove, so a real film may be less pure, or that solid.", "self-limited growth, without the window's other conditions": {"rev-vdW-DF2": "275 to 400 °C", "r²SCAN+rVV10": "300 to 400 °C", "optB88-vdW": "275 to 400 °C", "RPBE": "none"}}}